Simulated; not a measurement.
{"formula": "TlPbTiBr6", "space_group": "P1", "property": "magnetic ground state among collinear orders", "method": {"name": "r²SCAN+U+rVV10 (U = 1.4 eV on Ti)", "program": "dft", "known_error": "On oxides and halides with a U in our tests, it told rightly whether a magnet has a net moment or is an antiferromagnet in 158 of 184, missed measured ordered moments by 0.3 μB on average, and gave an order to 10 of 11 that really have none. Its competing phases and elements may have used any of our builds. Put on one zero, their energies agreed within 0.13 meV per atom in nine of ten, but about one magnetic run in fifty ended in another state."}, "notes": ["The moments are spins alone, and a site's is that within a sphere whose radius is about 0.4 of its atom's shortest bond.", "The values with spin–orbit coupling rest on a further run, with no atom moved and the spins started along c. All the others leave it out.", "In our tests on five chlorides and bromides, the gap in r²SCAN with a U was up to 1.5 eV too narrow.", "A U can give moments to a compound with one d electron that really has none, as it does the metal SrVO₃, and VO₂, whose ions really pair.", "With a U, an order of the d orbitals can distort a crystal far more than it really does."], "caution": "Some of these results are doubtful; see the notes after them.", "structure": {"cell": {"a": 5.995, "b": 7.231, "c": 7.241, "alpha": 61, "beta": 89.59, "gamma": 88.81}, "sites": [["Tl", "1a", 0, 0, 0], ["Pb", "1a", 0.6859, 0.6745, 0.6752], ["Ti", "1a", 0.7715, 0.3397, 0.3338], ["Br", "1a", 0.0271, 0.4476, 0], ["Br", "1a", 0.0266, 0.5556, 0.4428], ["Br", "1a", 0.0311, 0.0019, 0.5556], ["Br", "1a", 0.5388, 0.6779, 0.0876], ["Br", "1a", 0.5457, 0.1001, 0.2467], ["Br", "1a", 0.5475, 0.2576, 0.6739]], "relaxed_in": "r²SCAN+U+rVV10 (U = 1.4 eV on Ti)", "starting_structure": "a calculated one from the Alexandria database"}, "values": {"magnetic_order": "ferromagnetic", "kind_of_order_is_decided_in_this_method": false, "net_moment_μB_per_formula_unit": 1.0, "magnetisation_T": 0.042, "site_moments_μB": {"Ti": 0.87}, "with_spin_orbit": {"sizes_of_spin_moments_μB": {"Ti": 0.87}, "net_spin_moment_μB_per_formula_unit": 1.0}, "without_it_on_the_same_k_points": {"sizes_of_spin_moments_μB": {"Ti": 0.87}, "net_spin_moment_μB_per_formula_unit": 1.0}, "list_of_orders": [{"order": "spins opposed in none of the Ti–Ti pairs at 5.99 Å and half at 7.24 Å", "energy_meV_per_magnetic_atom": 0.0}, {"order": "parallel spins", "energy_meV_per_magnetic_atom": 0}, {"order": "spins opposed in none of the Ti–Ti pairs at 5.99 Å and all at 7.24 Å", "energy_meV_per_magnetic_atom": 0.1}, {"order": "spins opposed in all of the Ti–Ti pairs at 5.99 Å and half at 7.24 Å", "energy_meV_per_magnetic_atom": 0.2}]}, "ground_state": {"method": "r²SCAN+U+rVV10", "program": "dft", "energy_above_hull_meV_per_atom": 23}, "notes_on_the_results": {"notes": ["By their coarse meshes of k-points, the list's energies can be several meV off.", "The lowest orders that were compared lie within 1 meV per magnetic atom of each other, so in this method the crystal would order only below about 10 K, if at all, unless other pairs of spins couple more strongly.", "The crystal's relaxation moved far from the starting structure.", "The crystal's relaxation began in space group P312 with 9 atoms in the primitive cell, and didn't keep that symmetry.", "The magnetic order is undecided, since the lowest states are too close to rank with confidence. One of them has opposed spins and no net moment, and the values are for another.", "This is the lowest state found from 13 collinear starts. The list's distances and energies, per Ti, are from rougher runs with fewer k-points, on the structure relaxed from parallel spins. With the full k-points, and relaxed only where that promised a gain, the best other state lies within 0.1 meV per Ti of it. The gap depends on the order: in r²SCAN+U+rVV10 and on the same k-points, another state, with opposed spins and no net moment, has a gap that is 0.07 eV wider. The list leaves out further states, from +0.3 up.", "The electrons with a U may settle in several states, and this is the lowest that a search found in this cell. The orbitals with a U have less symmetry than the starting structure, and the atoms were free to follow. A run that starts from free atoms' orbitals, with high parallel spins, ends instead in another insulating state. That lies 5 meV per atom above the lowest state that a search of the orbitals finds, with both on a starting guess that a learned potential had relaxed and DFT hadn't."]}}